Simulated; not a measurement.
{"formula": "CH5PO3N2", "space_group": "P-1", "property": "effective masses", "method": {"name": "r²SCAN+rVV10 without spin–orbit coupling or phonons, as the bare bands' conductivity masses, averaged over each edge's carriers at 300 K", "program": "The DFT code and BoltzTraP2 26.3.1"}, "notes": ["A carrier's mass is the harmonic mean over directions.", "The distance to the next band is the least at one k-point, among the states within 0.1 eV of the edge.", "Coordinates of k are in the reciprocal axes of the conventional cell.", "The remaining notes are on the crystal's structure and ground state.", "In a crystal of molecules, the gap in r²SCAN+rVV10 was typically 35 to 45% narrower than by G₀W₀ in our tests."], "caution": "Some of these results are doubtful; see the notes after them.", "values": {"electron_mass_mₑ": 2.5, "electron_masses_by_direction_mₑ": {"at 18° from a": 1.4, "at 24° from [011]": 3.2, "at 13° from [1−11]": 6.0}, "electron_density_of_states_mass_mₑ": 2.9, "effective_density_of_conduction_states_at_300_K_per_cm3": 1.2e+20, "conduction_bottom_at": "zone-boundary point k = (0.5, 0, 0)", "distance_to_the_next_conduction_band_eV": 0.21, "hole_mass_mₑ": 3.4, "hole_masses_by_direction_mₑ": {"at 12° from a": 1.4, "at 11° from the normal to the ab plane": 8.1, "at 10° from the normal to the ac plane": 25}, "hole_density_of_states_mass_mₑ": 6.2, "effective_density_of_valence_states_at_300_K_per_cm3": 3.9e+20, "valence_top_at": "zone-boundary point k = (0.5, 0, 0)", "distance_to_the_next_valence_band_eV": 0.0}, "structure": {"cell": {"a": 4.781, "b": 5.879, "c": 7.787, "alpha": 100.25, "beta": 94.44, "gamma": 103.97}, "sites": [["C", "2i", 0.1051, 0.2798, 0.2081], ["H", "2i", 0.1156, 1.0258, 0.7202], ["H", "2i", 0.2129, 0.7642, 0.635], ["H", "2i", 0.2716, 0.0066, 0.0992], ["H", "2i", 0.4248, 0.285, 0.0488], ["H", "2i", 0.4035, 0.3296, 0.6108], ["P", "2i", 0.1637, 0.6073, 0.2503], ["O", "2i", 0.1072, 0.3358, 0.6926], ["O", "2i", 0.2841, 0.6965, 0.0965], ["O", "2i", 0.4012, 0.6854, 0.4191], ["N", "2i", 0.0951, 0.8472, 0.7159], ["N", "2i", 0.2777, 0.1849, 0.1123]], "relaxed_in": "r²SCAN+rVV10", "starting_structure": "a measured one from the Crystallography Open Database"}, "ground_state": {"method": "r²SCAN+rVV10", "program": "dft", "energy_above_hull_meV_per_atom": 95, "magnetic_order": "none"}, "notes_on_the_results": {"notes": ["The remaining notes are on the crystal's structure and ground state.", "Its volume ends 8% smaller than in the measured structure from which it began. The calculation leaves out thermal and zero-point expansion."], "on_the_method": {"known_error": "We have no test on crystals of molecules or on bands as narrow as its holes', whose masses depend strongly on the functional, and whose real carriers often hop as small polarons."}}, "run_times": {"this_property": ["r²SCAN+rVV10 single point with band energies, 5 runs (24 atoms, 48 k-points): from 9 s (bands at 152 k-points) to 15 s (bands at 320 k-points) on 16 vCPUs (AMD EPYC), summing to 57 s.", "BoltzTraP2, band interpolation and Boltzmann transport (24 atoms, 6 bands, 676 irreducible k-points): 21 s on 4 vCPUs (AMD EPYC).", "Together these used 17 vCPU-minutes."]}}